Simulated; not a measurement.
{"formula": "RbKF2", "space_group": "R-3m", "property": "refractive index and optical absorption", "method": {"name": "r²SCAN by independent particles, moved to HSE06's gap, without excitons, local fields, phonons or spin–orbit coupling", "program": "dft", "known_error": "In our tests on 54 crystals with direct gaps over 1.2 eV, it missed the refractive index measured below the gap by 3% on average, while Abbe numbers were about a quarter too high, and absorption near the edge was often only half the measured."}, "notes": ["The onsets rest on HSE06's gap, which is too narrow in such halides, and leave out excitons, which lower a real edge and so take back part of that error. In our tests on five, that gap lay from 1.5 eV under the measured edge of absorption to 0.3 above it.", "The remaining notes are on the crystal's structure and ground state.", "The gap of a halide in r²SCAN is typically 25 to 35% too narrow, by our tests."], "structure": {"cell": {"a": 3.867, "c": 19.02}, "sites": [["Rb", "3a", 0, 0, 0], ["K", "3b", 0, 0, 0.5], ["F", "6c", 0, 0, 0.2451]], "relaxed_in": "r²SCAN", "starting_structure": "a calculated one from the Alexandria database"}, "values": {"refractive_index_at_long_wavelengths": 1.42, "electronic_permittivity": 2.0, "refractive_index_at_589_nm": 1.42, "birefringence_at_long_wavelengths": 0.001, "birefringence_at_589_nm": 0.001, "abbe_number": 97, "onset_of_direct_absorption_at_1_per_μm_eV": 7.99, "onset_above_band_gap_eV": 0.03, "onset_of_direct_absorption_at_10_per_μm_eV": 8.85, "direct_absorption_at_589_nm_per_μm": 0, "efficiency_of_an_ideal_solar_cell_0.5_μm_thick_by_direct_absorption_percent": 0.0}, "ground_state": {"method": "r²SCAN", "program": "dft", "energy_above_hull_meV_per_atom": 5, "magnetic_order": "none"}, "notes_on_the_results": {"notes": ["Every transition is moved up by 1.32 eV, which makes the least direct gap 7.97 eV, as in HSE06. That is also its band gap, to within 0.02 eV.", "The transition across r²SCAN's least direct gap, at Γ, is allowed: its Kane energy 2|p|²/m is 4.58 eV, as a mean over polarisations (4.5 across c and 4.7 along c). That is summed over the 3 transitions within about 0.03 eV of the lowest.", "The polarisations' onsets lie close together: their spread, from where one reaches 1 per μm to where all do, is 0.01 eV.", "Up to 15 eV, the mean ε₂, smoothed by 0.1 eV, has peaks of 1.4 at 12.1 eV and 1.4 at 13.7 eV."]}, "run_times": {"this_property": ["HSE06 single point with band energies (4 atoms, 64 k-points, bands at 4 k-points): 9 s on 16 vCPUs (Intel Xeon).", "r²SCAN single point with independent-particle optics (4 atoms, 196 k-points, 35 bands, k·p interpolation between the k-points): 21 s on 4 vCPUs (Intel Xeon).", "r²SCAN single point with independent-particle optics (4 atoms, 196 k-points, 1 k-point for the optics, 12 empty bands): 7 s on 4 vCPUs (Intel Xeon).", "Together these used 4.3 vCPU-minutes."]}}